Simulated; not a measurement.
{"formula": "AgPdF3", "space_group": "P2_1/m", "property": "refractive index and optical absorption", "method": {"name": "r²SCAN by independent particles, moved to HSE06's gap, without excitons, local fields, phonons or spin–orbit coupling", "program": "dft", "known_error": "In our tests on 54 crystals with direct gaps over 1.2 eV, it missed the refractive index measured below the gap by 3% on average, while Abbe numbers were about a quarter too high, and absorption near the edge was often only half the measured."}, "notes": ["The onsets share the error of HSE06's gap. We have no test on such crystals, and in our tests on nine compounds of Pd, Pt or Ir without moments, none an oxide, fluoride or chloride, HSE06 missed the measured gap by 0.3 eV on average, either way.", "Coordinates of k are in the reciprocal axes of the conventional cell.", "The remaining notes are on the crystal's structure and ground state.", "r²SCAN puts Cu's and Ag's filled d levels too high, so such a compound's gap is typically 1 to 2 eV too narrow, and can close."], "caution": "Some of these results are doubtful; see the notes after them.", "structure": {"cell": {"a": 4.33, "b": 6.733, "c": 4.87, "beta": 96.83}, "sites": [["Ag", "2e", 0.3366, 0.25, 0.413], ["Pd", "2a", 0, 0, 0], ["F", "2e", 0.8316, 0.25, 0.8203], ["F", "4f", 0.2878, 0.5182, 0.7202]], "relaxed_in": "r²SCAN", "starting_structure": "a calculated one from the Alexandria database"}, "values": {"refractive_index_at_long_wavelengths": 2.0, "electronic_permittivity": 4.01, "refractive_index_at_589_nm": 2.11, "refractive_index_at_589_nm_by_polarisation": {"at 45° from a": 1.98, "along b": 2.14, "at 38° from c": 2.2}, "birefringence_at_long_wavelengths": 0.172, "birefringence_at_589_nm": 0.221, "abbe_number": null, "onset_of_direct_absorption_at_1_per_μm_eV": 2.74, "onset_above_band_gap_eV": 0.52, "onset_of_direct_absorption_at_10_per_μm_eV": 3.37, "direct_absorption_at_589_nm_per_μm": 0, "efficiency_of_an_ideal_solar_cell_0.5_μm_thick_by_direct_absorption_percent": 7.2}, "ground_state": {"method": "r²SCAN", "program": "dft", "energy_above_hull_meV_per_atom": 7, "magnetic_order": "none"}, "notes_on_the_results": {"notes": ["Every transition is moved up by 1.62 eV, which makes the least direct gap 2.38 eV, as in HSE06. The band gap in HSE06 is 2.22 eV, and without phonons nothing is absorbed between the two.", "The transition across r²SCAN's least direct gap, at the zone-boundary point k = (0.5, 0, −0.5), is forbidden or nearly so: its Kane energy 2|p|²/m is under 0.01 eV. No transition at that point up to 3.0 eV higher has a mean Kane energy of 1 eV.", "Direct absorption that is under 1 per μm, but can still matter in a thick piece, begins at the least direct gap of 2.38 eV.", "Some polarisation reaches 1 per μm at 2.59 eV, and at 2.95 eV all of them do, a spread of 0.36 eV. The first polarisation lies along b and the last at 45° from c, 90° apart. In between, the strongest absorption falls back to 1.8 per μm, at 2.95 eV.", "Up to 9 eV, the mean ε₂, smoothed, has peaks of 4.4 at 4.5 eV and 3.2 at 8.6 eV.", "The mean index rises by 0.1201 from 656 to 486 nm, for an Abbe number of 9.3, which doesn't count, since the crystal absorbs at or near those wavelengths.", "Sunlight (AM1.5G) offers 10.3 mA/cm² above the band gap of 2.22 eV, of which a film 500 nm thick on a mirror, with no reflection at its front, absorbs 4.2 by direct transitions. With only the radiative loss of a perfect absorber with that gap, a film's efficiency would be 7.2%. That is as uncertain as the absorption near the edge.", "The shift exceeds the gap that it corrects, so the strength of the absorption near the edge is uncertain."]}, "run_times": {"this_property": ["HSE06 single point with band energies (10 atoms, 126 k-points, bands at 5 k-points): 28 s on 16 vCPUs (AMD EPYC).", "r²SCAN single point with independent-particle optics, 2 runs (10 atoms, 224 k-points): 22 s (1 k-point for the optics, 24 empty bands) and 8.7 min (41 empty bands) on 4 vCPUs (AMD EPYC).", "Together these used 44 vCPU-minutes."]}}